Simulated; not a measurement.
{"material": "monolayer Bi₂Te₃ on Cu(111)", "family": "contacts to monolayer semiconductors", "design": {"channel": "Bi2Te3", "contact": "Cu", "face": null}, "system": "monolayer Bi₂Te₃ on Cu(111)", "channel": "Bi₂Te₃", "contact": "Cu", "contact_structure": "fcc", "contact_face": "(111)", "method": "One unstrained sheet on a slab of the contact, relaxed in r²SCAN+rVV10 by our DFT code, with 0.1 eV of Gaussian smearing, from a structure that the learned potential PET-MAD had chosen and relaxed. The Fermi level and the electrostatic potential are from r²SCAN+rVV10 single points in our DFT code. The work of separation is from r²SCAN+rVV10 single points on the whole and its two parts, in our DFT code. The free sheet's HSE06 band edges, from our DFT code, with spin–orbit shifts from HSE06 runs with and without the coupling in our DFT code, are placed by the electrostatic potential at the sheet's innermost atoms. The values are the cells' weighted mean. The sheet can shift the work function even of this contact's underside, so that is taken from a single point on each bare slab, with the contact's atoms left in place, in r²SCAN+rVV10 in our DFT code. The change in the vacuum level is counted from that bare underside too, so it includes any change that the sheet makes by moving the contact's top atoms. The check against measurements used spin–orbit shifts from r²SCAN+rVV10 in VASP, and wasn't repeated with the shifts that are used here.", "check_against_measurements": {"summary": "Against published spectra of 18 monolayers on clean conductors (such as those of Bruix et al.), hole barriers were 0.20 eV off (root mean square, and 0.64 at worst), and the change from one channel to another 0.13 eV off, while three monolayer transistors' electron barriers (Xing et al. and Liu et al.) were 0.16 to 0.63 eV under the calculated ones. The change from one contact to another is much less sure: in those spectra it was 0.23 eV off, no better than predicting no change (0.20), and in devices, mostly of thicker flakes that were calculated as one sheet, it was 0.34 eV off against 0.42, a gain that rests on one laboratory's series, with only 5 of 14 large calculated changes measured at half their size or more. One more measured contact gave no result, as its relaxation didn't settle. A later comparison, with one spectrum each of MoSSe, WSSe, PtTe₂, phosphorene, arsenene and PbI₂ (such as that of Sakano et al.), was worse: their hole barriers were 0.38 eV off (0.73 for phosphorene), and a change of channel 0.41 eV, against 0.73 for predicting none. Beyond those, only the dichalcogenides of Mo and W, PtSe₂, InSe and GaSe were compared. The other properties, the metallic compounds and most of the other contacts weren't.", "properties": {"electron barrier": {"bar": "missed, with an error of 0.23 eV in a change of contact in spectra, against 0.20 for predicting no change, though it met the bar in devices and, over all the spectra, for a change of channel", "least_change_taken_as_resolved": "0.45 eV"}, "hole barrier": {"bar": "missed, with an error of 0.23 eV in a change of contact in spectra, against 0.20 for predicting no change, though it met the bar in devices and, over all the spectra, for a change of channel", "least_change_taken_as_resolved": "0.45 eV"}}, "failed": {"a barrier's change between two contacts, against spectra": "an error in a change of 0.23 eV, against a bar of 0.40 and 0.20 for predicting no change, though it beat that against devices"}}, "limits": "This is an ideal, clean and static contact to an undoped sheet, unlike a metal that is evaporated straight onto one. The free sheet's edges are moved rigidly, which leaves out the contact's screening of the gap and the mixing of their states. Barriers read from transistors can be far lower. Only pure Fe, Co and Ni have spin, and no charge density wave is looked for, though a contact's free top layer can relax into one. A thin slab's work function and the change in its vacuum level swing with its thickness, and the sheet can settle differently on each slab. Here the two slabs' changes are 0.06 eV apart (1.2% of the work function).", "caution": "Some of these results are doubtful; see the notes after them.", "definitions": "The electron barrier is the sheet's conduction edge less the Fermi level, and the hole barrier the Fermi level less its valence edge. The spacing is between the two facing planes of atoms. The work of separation parts the two without letting either relax.", "free_sheet": {"structure": "quintuple layer", "lattice_A": [4.372, 4.372], "ionisation_energy_eV": 5.577, "electron_affinity_eV": 5.139}, "values": {"electron_barrier_eV": -0.978, "hole_barrier_eV": 1.415, "work_function_of_slab_underside_eV": 4.924, "vacuum_level_change_on_adding_sheet_eV": -0.611, "rigid_work_of_separation_J_per_m2": 1.144, "spacing_between_outer_planes_A": 2.292}, "cells": [{"contact_thickness": "5 planes", "contact_strains": [0.0025, 0.0025], "area_A2": 16.55, "weight": 0.5, "values": {"electron_barrier_eV": -0.971, "hole_barrier_eV": 1.408, "work_function_of_slab_underside_eV": 4.907, "vacuum_level_change_on_adding_sheet_eV": -0.582, "rigid_work_of_separation_J_per_m2": 1.158, "spacing_between_outer_planes_A": 2.291}, "largest_force_eV_per_A": 0.006, "structure_from_learned_potential": {"cell_A": [[4.372, 0.0, 0.0], [-2.186, 3.786, 0.0], [0.0, 0.0, 32.178]], "symbols": ["Bi", "Bi", "Te", "Te", "Te", "Cu", "Cu", "Cu", "Cu", "Cu", "Cu", "Cu", "Cu", "Cu", "Cu", "Cu", "Cu", "Cu", "Cu", "Cu"], "positions_A": [[1.47, 2.524, 23.463], [1.46, 5.048, 19.343], [3.648, 3.795, 21.338], [1.456, 2.529, 17.493], [1.466, 5.052, 25.178], [0.003, 0.007, 15.183], [2.186, 1.256, 15.184], [-0.009, 2.527, 15.185], [1.457, 2.524, 13.144], [1.457, 0.0, 13.144], [-0.729, 1.262, 13.144], [0.729, 1.262, 11.094], [2.915, 2.524, 11.094], [0.729, 3.786, 11.094], [4.372, 0.0, 9.041], [2.186, 1.262, 9.041], [0.0, 2.524, 9.041], [1.457, 2.524, 7.0], [1.457, 0.0, 7.0], [-0.729, 1.262, 7.0]]}, "structure_after_dft": {"cell_A": [[4.372, 0.0, 0.0], [-2.186, 3.786, 0.0], [0.0, 0.0, 32.178]], "symbols": ["Bi", "Bi", "Te", "Te", "Te", "Cu", "Cu", "Cu", "Cu", "Cu", "Cu", "Cu", "Cu", "Cu", "Cu", "Cu", "Cu", "Cu", "Cu", "Cu"], "positions_A": [[1.462, 2.527, 23.45], [1.461, 5.051, 19.34], [3.648, 3.79, 21.362], [1.461, 2.526, 17.475], [1.462, 5.052, 25.166], [0.01, 0.008, 15.184], [2.188, 1.25, 15.184], [-0.011, 2.529, 15.184], [1.457, 2.524, 13.145], [1.457, 0.0, 13.145], [-0.729, 1.262, 13.145], [0.729, 1.262, 11.091], [2.915, 2.524, 11.091], [0.729, 3.786, 11.091], [4.372, 0.0, 9.04], [2.186, 1.262, 9.04], [0.0, 2.524, 9.04], [1.457, 2.524, 7.006], [1.457, 0.0, 7.006], [-0.729, 1.262, 7.006]]}}, {"contact_thickness": "6 planes", "contact_strains": [0.0025, 0.0025], "area_A2": 16.55, "weight": 0.5, "values": {"electron_barrier_eV": -0.985, "hole_barrier_eV": 1.422, "work_function_of_slab_underside_eV": 4.94, "vacuum_level_change_on_adding_sheet_eV": -0.641, "rigid_work_of_separation_J_per_m2": 1.13, "spacing_between_outer_planes_A": 2.292}, "largest_force_eV_per_A": 0.005, "structure_from_learned_potential": {"cell_A": [[4.372, 0.0, 0.0], [-2.186, 3.786, 0.0], [0.0, 0.0, 34.26]], "symbols": ["Bi", "Bi", "Te", "Te", "Te", "Cu", "Cu", "Cu", "Cu", "Cu", "Cu", "Cu", "Cu", "Cu", "Cu", "Cu", "Cu", "Cu", "Cu", "Cu", "Cu", "Cu", "Cu"], "positions_A": [[1.446, 2.53, 25.544], [1.452, 5.043, 21.418], [3.635, 3.796, 23.415], [1.447, 2.526, 19.567], [1.443, 5.057, 27.26], [0.002, 0.007, 17.258], [2.185, 1.256, 17.256], [-0.01, 2.527, 17.258], [1.457, 2.524, 15.215], [1.457, 0.0, 15.215], [-0.729, 1.262, 15.215], [0.729, 1.262, 13.161], [2.915, 2.524, 13.161], [0.729, 3.786, 13.161], [4.372, 0.0, 11.099], [2.186, 1.262, 11.099], [0.0, 2.524, 11.099], [1.457, 2.524, 9.042], [1.457, 0.0, 9.042], [-0.729, 1.262, 9.042], [0.729, 1.262, 7.0], [2.915, 2.524, 7.0], [0.729, 3.786, 7.0]]}, "structure_after_dft": {"cell_A": [[4.372, 0.0, 0.0], [-2.186, 3.786, 0.0], [0.0, 0.0, 34.26]], "symbols": ["Bi", "Bi", "Te", "Te", "Te", "Cu", "Cu", "Cu", "Cu", "Cu", "Cu", "Cu", "Cu", "Cu", "Cu", "Cu", "Cu", "Cu", "Cu", "Cu", "Cu", "Cu", "Cu"], "positions_A": [[1.45, 2.528, 25.517], [1.451, 5.051, 21.408], [3.637, 3.79, 23.422], [1.452, 2.527, 19.547], [1.45, 5.052, 27.231], [0.009, 0.008, 17.255], [2.188, 1.251, 17.256], [-0.012, 2.528, 17.255], [1.457, 2.524, 15.213], [1.457, 0.0, 15.213], [-0.729, 1.262, 15.213], [0.729, 1.262, 13.161], [2.915, 2.524, 13.161], [0.729, 3.786, 13.161], [4.372, 0.0, 11.103], [2.186, 1.262, 11.103], [0.0, 2.524, 11.103], [1.457, 2.524, 9.051], [1.457, 0.0, 9.051], [-0.729, 1.262, 9.051], [0.729, 1.262, 7.011], [2.915, 2.524, 7.011], [0.729, 3.786, 7.011]]}}], "notes_on_the_results": {"notes": ["in the slab's own method the sheet's conduction edge lies at −0.19 eV from the Fermi level, so with 0.1 eV of smearing electrons enter that band and hold the Fermi level there; the electron barrier uses HSE06's edge with its spin–orbit shift, which lies at −0.79 eV from that one", "a negative electron barrier means that there is none, and its size is overstated, by up to 0.79 eV, since in the slab's own method, which has no spin–orbit coupling, that band begins to fill so much later", "the sheet is chemically bound, by over 1 J/m², so mixed states may lie in its gap, and the barriers only say where the free sheet's edges would lie"]}, "run_times": ["starting structure from the learned potential PET-MAD, 2 runs (20 to 23 atoms): 19 to 28 s each on 16 vCPUs (AMD EPYC, Intel Xeon).", "r²SCAN+rVV10 relaxation in our DFT code, 2 runs (20 to 23 atoms): 64 to 136 s each on 16 vCPUs (AMD EPYC, Intel Xeon).", "r²SCAN+rVV10 single point in our DFT code, 2 runs (20 to 23 atoms): 93 to 103 s each on 16 vCPUs (AMD EPYC, Intel Xeon).", "r²SCAN+rVV10 single points on the whole and its two parts in our DFT code, 2 runs (20 to 23 atoms): 45 to 80 s each on 16 vCPUs (AMD EPYC, Intel Xeon).", "single point in r²SCAN+rVV10, in our DFT code, 2 runs (15 to 18 atoms): 34 to 56 s each on 8 vCPUs (AMD EPYC, Intel Xeon).", "HSE06 run on the free sheet of Bi₂Te₃ for its spin–orbit shifts, without the coupling, started from r²SCAN, in our DFT code (5 atoms): 61 s on 16 vCPUs (Intel Xeon).", "HSE06 run on the free sheet of Bi₂Te₃ for its spin–orbit shifts, with the coupling, started from r²SCAN, in our DFT code (5 atoms): 1,877 s on 16 vCPUs (Intel Xeon)."]}